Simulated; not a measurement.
{"formula": "NaPu(HF2)2F2", "space_group": "P2_1/c", "property": "electric field gradients and quadrupole couplings", "method": {"name": "r²SCAN+U (U = 1 eV on Pu)", "program": "dft", "known_error": "In our tests on 74 crystals, none a known magnet or with a U, 83 quadrupole couplings lay typically 10% from the measured ones, but small ones can be far off, and in four salts with nearly degenerate d orbitals Fe's Mössbauer splittings were mostly 1.6 to 3 times too large."}, "notes": ["The gradients are for atoms at rest. Vzz is the tensor's principal value of largest size. A coupling is the size of eQVzz/h, for the isotope's tabulated quadrupole moment Q (Stone, IAEA, INDC(NDS)-0833, 2021). A site's number counts its element's sites in the structure's order.", "Spin–orbit coupling is left out, which can move the gradients at and beside Pu. In our tests it moved some heavy elements' by next to nothing, and Bi's in Bi₂Se₃ by over half.", "The gradients are those of the magnetic state, whose order, uneven filling of the orbitals or slight distortion can give a site a gradient or an asymmetry that the structure's symmetry forbids. Where it makes a site's atoms differ, the largest is given. An NQR line leaves out the hyperfine field of that order, which would split it.", "Our tests had no ²H.", "The remaining notes are on the crystal's structure and ground state.", "With spin–orbit coupling a gap in r²SCAN+U is usually too narrow, so it needn't be nearer the real one than the gap without.", "r²SCAN+U can choose the wrong magnetic order, or give one to a crystal that really has none."], "caution": "Some of these results are doubtful; see the notes after them.", "structure": {"cell": {"a": 3.982, "b": 6.835, "c": 9.907, "beta": 107.78}, "sites": [["Na", "2a", 0, 0, 0], ["Pu", "2d", 0.5, 0, 0.5], ["H", "4e", 0.477, 0.0982, 0.8159], ["F", "4e", 0.0256, 0.1743, 0.5538], ["F", "4e", 0.378, 0.5162, 0.7502], ["F", "4e", 0.3792, 0.1652, 0.9004]], "relaxed_in": "r²SCAN+U (U = 1 eV on Pu)", "starting_structure": "a calculated one from the Alexandria database"}, "values": {"sites": {"Na": {"Vzz_1e21_V_per_m2": -1.28, "asymmetry": 0.83, "Vzz_axis": "at 20° to its shortest bond (to F)", "isotope": "23Na", "quadrupole_coupling_size_MHz": 3.21, "highest_NQR_line_MHz": 1.78}, "Pu": {"Vzz_1e21_V_per_m2": null}, "H": {"Vzz_1e21_V_per_m2": 0.86, "asymmetry": 0.14, "isotope": "2H", "quadrupole_coupling_size_MHz": 0.059, "highest_NQR_line_MHz": 0.046}, "F1": {"Vzz_1e21_V_per_m2": 3.01, "asymmetry": 0.73}, "F2": {"Vzz_1e21_V_per_m2": 10.6, "asymmetry": 0.27}, "F3": {"Vzz_1e21_V_per_m2": 10.9, "asymmetry": 0.25}}}, "ground_state": {"method": "r²SCAN+U", "program": "dft", "energy_above_hull_meV_per_atom": 71, "magnetic_order": "antiferromagnetic"}, "notes_on_the_results": {"notes": ["In 10²¹ V/m², Vzz comes out as −25.4 (asymmetry 0.69) at Pu. That isn't given as a value, since the f shell may be partly filled, and this calculation can't be relied on for which of its orbitals are filled.", "Where the asymmetry is near 1, Vzz's sign and axis say little.", "The remaining notes are on the crystal's structure and ground state.", "The ground state's moments on plutonium are the spins alone, without the orbital moments that spin–orbit coupling brings. The real moments on plutonium, and their order, may be quite different, or they may vanish.", "The electrons with a U may settle in several states, and this is the lowest that a search found in this cell.", "The ground state's band edges weren't searched for again with spin–orbit coupling, so its gap with that may be too wide."]}, "run_times": {"this_property": ["r²SCAN+U single point with electric field gradients (40 atoms, 72 k-points, spin-polarised): 52 s on 16 vCPUs (Intel Xeon)."]}}